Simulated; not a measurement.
{"formula": "AgAlGeTe4", "space_group": "I-4", "property": "Seebeck coefficient against doping and temperature", "of": {"carriers": "holes"}, "method": {"name": "Boltzmann equation at a constant relaxation time, on HSE06's bands with spin–orbit coupling, as our own script fitted them to its levels and r²SCAN's", "program": "The DFT code and BoltzTraP2 26.3.1", "known_error": "In our tests on 16 doped crystals with gaps under 1 eV in r²SCAN, it missed 66 measured coefficients by 20 μV/K in the median, and nine in ten by under 70."}, "notes": ["BoltzTraP2 interpolated the bands from 146 k-points that symmetry leaves distinct, and misses further points near the edges by about 2 meV.", "Each mass is that of one parabolic band with as many holes and the same conductivity or Seebeck coefficient. Those are of the holes alone, and count the undoped crystal's own among them.", "The values without an axis are for grains of all orientations side by side.", "While one sign of carrier conducts, the coefficient depends on how the relaxation time changes with energy, and not on its length. The second set of values has scattering in proportion to the density of states, which in doped crystals missed measurements by more, nearly always falling short, and sometimes had the wrong sign.", "Doping only moves the Fermi level in the static crystal's bands, which is crude at 10²¹ per cm³. Phonon drag and polarons are left out, and whether the crystal can be so doped or so heated isn't calculated.", "The remaining notes are on the crystal's structure and ground state.", "r²SCAN+rVV10 puts Cu's and Ag's filled d levels too high, so such a compound's gap is typically 0.6 to 1.1 eV too narrow, and can close.", "With spin–orbit coupling a gap in r²SCAN+rVV10 is usually too narrow, so it needn't be nearer the real one than the gap without."], "caution": "Some of these results are doubtful; see the notes after them.", "structure": {"cell": {"a": 6.124, "c": 11.541}, "sites": [["Ag", "2a", 0, 0, 0], ["Al", "2c", 0, 0.5, 0.25], ["Ge", "2b", 0, 0, 0.5], ["Te", "8g", 0.2221, 0.2534, 0.6381]], "relaxed_in": "r²SCAN+rVV10", "starting_structure": "a calculated one, made by putting other elements into a structure from the Materials Project or the Crystallography Open Database and relaxing it with the learned potential PET-OMat"}, "values": {"net_doping_per_cm3": [1e+18, 1e+19, 1e+20, 1e+21], "seebeck_coefficient_microvolt_per_K": {"300 K": [338, 172, 89, 46], "600 K": [502, 314, 175, 85], "900 K": [561, 415, 244, 114]}, "seebeck_coefficient_with_scattering_by_density_of_states_microvolt_per_K": {"300 K": [248, 77, 11, 10], "600 K": [370, 181, 49, 18], "900 K": [405, 263, 100, 26]}, "seebeck_coefficient_by_axis_microvolt_per_K": {"a": {"300 K": [332, 165, 85, 46], "600 K": [493, 306, 170, 84], "900 K": [564, 409, 240, 112]}, "c": {"300 K": [360, 193, 98, 46], "600 K": [526, 337, 187, 87], "900 K": [554, 432, 255, 118]}}, "conductivity_over_relaxation_time_1e18_per_ohm_m_s": {"300 K": [0.081, 0.69, 4.4, 33], "600 K": [0.053, 0.51, 4.1, 31], "900 K": [0.044, 0.41, 3.7, 28]}, "conductivity_over_relaxation_time_by_axis_1e18_per_ohm_m_s": {"a": {"300 K": [0.095, 0.79, 4.7, 34], "600 K": [0.059, 0.56, 4.3, 32], "900 K": [0.046, 0.43, 3.9, 29]}, "c": {"300 K": [0.052, 0.48, 3.8, 31], "600 K": [0.041, 0.4, 3.6, 30], "900 K": [0.038, 0.35, 3.3, 27]}}, "undoped_seebeck_coefficient_microvolt_per_K": {"600 K": -45, "900 K": -52}, "undoped_seebeck_coefficient_with_scattering_by_density_of_states_microvolt_per_K": {"600 K": -12, "900 K": -151}, "undoped_seebeck_coefficient_by_axis_microvolt_per_K": {"a": {"600 K": 77, "900 K": 28}, "c": {"600 K": -272, "900 K": -189}}, "undoped_conductivity_over_relaxation_time_1e18_per_ohm_m_s": {"600 K": 0.00046, "900 K": 0.016}, "undoped_conductivity_over_relaxation_time_by_axis_1e18_per_ohm_m_s": {"a": {"600 K": 0.00045, "900 K": 0.015}, "c": {"600 K": 0.00048, "900 K": 0.017}}, "undoped_carriers_of_each_sign_per_cm3": {"600 K": 4000000000000000.0, "900 K": 1.7e+17}, "fermi_level_below_the_valence_band_top_eV": {"300 K": [-0.03, 0.04, 0.16, 0.38], "600 K": [-0.15, -0.03, 0.12, 0.36], "900 K": [-0.31, -0.13, 0.07, 0.33]}, "conductivity_mass_in_electron_masses": {"300 K": [0.35, 0.41, 0.64, 0.86], "600 K": [0.53, 0.56, 0.69, 0.9], "900 K": [0.69, 0.7, 0.77, 0.99]}, "seebeck_mass_in_electron_masses": {"300 K": [0.3, 0.35, 0.67, 1.6], "600 K": [0.53, 0.57, 0.83, 1.5], "900 K": [0.82, 0.85, 1.0, 1.4]}, "highest_power_factor_over_relaxation_time_1e10_W_per_m_K2_s": {"300 K": 7.0, "600 K": 23, "900 K": 37}, "doping_at_that_power_factor_per_cm3": {"300 K": 1e+21, "600 K": 9e+20, "900 K": 8e+20}, "seebeck_coefficient_at_that_power_factor_microvolt_per_K": {"300 K": 46, "600 K": 91, "900 K": 128}, "with_a_coefficient_of_at_least_100_microvolt_per_K": {"highest_power_factor_over_relaxation_time_1e10_W_per_m_K2_s": {"300 K": 3.0, "600 K": 22}, "doping_at_that_power_factor_per_cm3": {"300 K": 6e+19, "600 K": 7e+20}, "seebeck_coefficient_at_that_power_factor_microvolt_per_K": {"300 K": 100, "600 K": 100}}, "gap_of_these_bands_eV": 0.88}, "ground_state": {"method": "r²SCAN+rVV10", "program": "dft", "energy_above_hull_meV_per_atom": 0, "magnetic_order": "none"}, "notes_on_the_results": {"notes": ["The bands are r²SCAN's, corrected by a fit to HSE06's own levels at 46 k-points. Near the edges the fit misses a point that is left out of it by about 3 meV, on average.", "The bands have a gap of 0.88 eV, against a gap of 0.49 eV in r²SCAN with spin–orbit coupling. HSE06 was made self-consistent on a thin k-mesh, which can widen a narrow gap by about 0.05 eV.", "Within 0.3 eV of their top, the valence bands have maxima at Γ (one valley) and at Γ (one valley, 0.20 eV lower).", "The undoped crystal's own electrons and holes change the coefficient by 10 μV/K or more up to 10¹⁸ per cm³ at 900 K, and the second set's often at heavier doping and lower temperature too. Those values hang on the gap, and on giving electrons and holes the same relaxation time.", "The undoped values hang on the gap, and the coefficient above all on the assumption that electrons and holes have the same relaxation time. At 600 K they hold only for a perfect crystal, since a real one's defects can outnumber so few carriers. At 300 K the gap is too wide for the sums to give them.", "The highest power factor is sought among the dopings of 10¹⁷ to 10²¹ per cm³ that give the coefficient the carriers' own sign, and leave the Fermi level within 0.5 eV of the gap. At 300 K it is still rising at one of those limits. At 300 and 600 K its coefficient is under 100 μV/K in size, so the carriers' own conduction of heat would leave a poor thermoelectric."]}, "run_times": {"this_property": ["r²SCAN single point, 2 runs (7 atoms): 6 s (4×4×4 k-mesh) and 19 s (200 k-points) on 4 vCPUs (Intel Xeon).", "r²SCAN single point with band energies, 2 runs (7 atoms, 5×5×5 k-mesh): 12 s (bands at 6 k-points) and 19 s (bands at 97 k-points) on 4 vCPUs.", "r²SCAN+SOC single point with band energies, 6 runs (7 atoms, 5×5×5 k-mesh): from 7 s (bands at 3 k-points) to 27 s (bands at 101 k-points) on 16 vCPUs (AMD EPYC), summing to 94 s.", "Gaussian-process model of a hybrid's correction to the bands, 3 runs: 1 to 2 s each on 4 vCPUs (AMD EPYC), summing to 4 s.", "HSE06+SOC single point with band energies, 2 runs (7 atoms, 16 k-points, light settings): 85 s (bands at 23 k-points) and 2.3 min (bands at 18 k-points) on 16 vCPUs.", "BoltzTraP2, band interpolation and Boltzmann transport (7 atoms, 8 bands, 146 irreducible k-points): 11 s on 4 vCPUs (AMD EPYC).", "BoltzTraP2, band interpolation and search for valleys (7 atoms, 8 bands, 146 irreducible k-points): 8 s on 4 vCPUs (AMD EPYC).", "Together these used 90 vCPU-minutes."]}}